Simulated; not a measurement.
{"formula": "AgAlO2", "space_group": "R-3m", "property": "band gap under pressure", "method": {"name": "r²SCAN, from cells of slightly less and more volume with the shape and atoms relaxed, at 0 K", "program": "dft", "known_error": "In our tests of r²SCAN on nine mostly stiff crystals without moments, the gap's dE/d ln V was on average 1.0 eV from the measured one and its dE/dP 7 meV per GPa, though a soft crystal's error per GPa can be many times that."}, "notes": ["The remaining notes are on the crystal's structure and ground state.", "r²SCAN puts Cu's and Ag's filled d levels too high, so such a compound's gap is typically 0.8 to 1.5 eV too narrow, and can close."], "caution": "Some of these results are doubtful; see the notes after them.", "structure": {"cell": {"a": 2.88, "c": 18.39}, "sites": [["Ag", "3a", 0, 0, 0], ["Al", "3b", 0, 0, 0.5], ["O", "6c", 0, 0, 0.1148]], "relaxed_in": "r²SCAN", "starting_structure": "a calculated one from the Materials Cloud three-dimensional crystals database, as copied in the data set Massive Atomic Diversity"}, "values": {"gap_slope_with_pressure_meV_per_GPa": 16.1, "gap_slope_with_log_volume_eV": -2.76, "least_direct_gap_slope_with_log_volume_eV": 0.65, "hydrostatic_bulk_modulus_GPa": 172}, "ground_state": {"method": "r²SCAN", "program": "dft", "energy_above_hull_meV_per_atom": 0, "band_gap_eV": 1.86, "magnetic_order": "none"}, "notes_on_the_results": {"notes": ["With 2% less and more volume (steps of 0.02 in ln V), and the shape and atoms relaxed, the pressure changes by +3.59 and −3.28 GPa, which is a bulk modulus of 172 GPa. Each 1% of volume changes a by 0.38% and c by 0.24%.", "The r²SCAN gap changes by +55 meV when squeezed and by −55 meV when stretched, so dE/d ln V is −2.76 eV and dE/dP is 16.1 meV per GPa.", "The least direct gap changes by −13 meV when squeezed and by +13 meV when stretched, so its dE/d ln V is 0.65 eV and its dE/dP is −3.8 meV per GPa.", "A slope of under 1 eV in the volume is within the method's error, so even its sign is unsure."]}, "run_times": {"this_property": ["r²SCAN relaxation in a fixed cell, 5 runs (4 atoms, 1,024 k-points): from 4 s (1 step) to 7 s (3 steps) on 4 vCPUs (AMD EPYC), summing to 25 s.", "r²SCAN single point with band energies, 3 runs (4 atoms, 256 k-points, bands at 53 k-points): 2 s each on 4 vCPUs (AMD EPYC), summing to 6 s.", "Together these used 2.1 vCPU-minutes."]}}